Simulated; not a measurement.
{"formula": "Ca2MgAs2", "space_group": "Cmc2_1", "property": "point defect", "of": {"defect": "C on As's site", "site": ["As", "4a", 0, 0.1767, 0.7513]}, "method": {"name": "HSE06 supercell at one k-point, with the atoms held where r²SCAN+rVV10 left them after a search in PBEsol, and corrected for its size", "program": "VASP 6.6.1, with our DFT code for the band gap and the permittivities, and pydefect 0.10.1 for the correction", "known_error": "Only two deep acceptors' levels were checked, which were 0.06 and 0.13 eV deeper than measured; it binds localised holes less deeply than our study in r²SCAN, by up to 2 eV in the widest gaps."}, "notes": ["Charges from +1 to −1 were calculated, in a supercell of 50 atoms whose images lie 11.0 Å apart. There, at one mean-value k-point, away from Γ, VASP relaxed eleven defect structures with PBEsol, and then, with r²SCAN+rVV10, the best at each charge that the defect held. A relaxation stops, often at its first step in the second functional, once it is predicted to gain under 4 meV more in the first or 8 meV in the second, and that gain is counted. One that runs out of steps may have up to 50 meV left. The size correction (after Kumagai and Oba) uses a static permittivity of 14.3 to 15.1 by axis. Of two sites it is on the one that is lowest at a charge of −1, by 0.75 eV in PBEsol. Its other charges were started only there, and on another site its levels may differ.", "Only the nearest neighbours are listed, so longer bonds may be left out.", "The remaining notes are on the crystal's structure and ground state.", "The gap in r²SCAN+rVV10 is typically 20 to 30% too narrow, by our tests."], "values": {"host_band_gap_eV": 1.9, "stable_charges": [0, -1], "further_charges_may_be_stable": true, "transition_levels": [{"charges": "0/-1", "above_valence_band_eV": 0.53, "below_conduction_band_eV": 1.37}]}, "structure": {"cell": {"a": 4.284, "b": 16.198, "c": 7.205}, "sites": [["Ca", "4a", 0, 0.0345, 0], ["Ca", "4a", 0, 0.2013, 0.3364], ["Mg", "4a", 0, 0.4022, 0.157], ["As", "4a", 0, 0.1767, 0.7513], ["As", "4a", 0, 0.4383, 0.7918]], "relaxed_in": "r²SCAN+rVV10", "starting_structure": "a calculated one, made by putting other elements into a structure from the Materials Project or the Crystallography Open Database and relaxing it with the learned potential PET-OMat"}, "ground_state": {"method": "r²SCAN+rVV10", "program": "our DFT code", "energy_above_hull_meV_per_atom": 0, "magnetic_order": "none"}, "notes_on_the_results": {"notes": ["VASP then ran HSE06 on three of the defect's structures and on the perfect cell, with the atoms held. Those are the states that were stable in r²SCAN or might become so, and the hybrid hasn't tested any other charge. The valence-band top is the perfect cell's highest level, moved by r²SCAN's step from its k-point to the true top, and the gap of 1.9 eV is HSE06's by our DFT code.", "As the Fermi level rises through the gap, the defect's charge goes from 0 to −1. (0/−1) lies 0.53 eV above the valence-band top and 1.37 eV below the conduction-band bottom. No positive state was found to be stable in the gap (but no starting structure put a second hole into the first one's distortion).", "Counting from the valence-band top, the study from r²SCAN+rVV10's energies, in the same gap, has (0/−1) at 0.53 eV. That study's energy at a charge of 0 isn't plain r²SCAN's, whose self-interaction tends to spread a carrier. The trapped hole's energy is taken from its orbital, as calculated in the same structure without that carrier.", "At a charge of −1, it has 2 Mg at 2.24 Å and 4 Ca at 2.61 to 2.69 Å, where As had 2 Mg at 2.58 Å and 4 Ca at 2.92 to 3.02 Å. At a charge of 0, with one unpaired electron and 72% of the atoms' spin on one C, it has 2 Mg at 2.25 Å and 4 Ca at 2.59 to 3.00 Å, where As had 2 Mg at 2.58 Å and 4 Ca at 2.92 to 3.02 Å, and lies 0.3 Å off the site.", "With self-interaction taken out, the study in r²SCAN traps a hole 0.53 eV from the valence-band top, at a charge of 0. Methods can differ by half an eV or more on such a carrier, even on one structure."]}, "run_times": {"this_property": ["Our DFT code, r²SCAN single point, 2 runs (10 atoms): 10 s (48 k-points) and 23 s (162 k-points) on 4 vCPUs (AMD EPYC).", "Our DFT code, r²SCAN single point with band energies, 4 runs (10 atoms, 48 k-points): from 9 s (bands at 7 k-points) to 32 s (bands at 67 k-points) on 4 vCPUs (AMD EPYC), summing to 66 s.", "Our DFT code, HSE06 single point with band energies (10 atoms, 48 k-points, bands at 2 k-points): 75 s on 16 vCPUs (AMD EPYC).", "Our DFT code, r²SCAN single point with band energies (10 atoms, 80 k-points, bands at 4 k-points): 14 s on 4 vCPUs (AMD EPYC).", "Our DFT code, r²SCAN DFPT Γ-point phonons, permittivity and Born charges with their ground state (10 atoms, 60 k-points, further k-points of its own for the field's response): 41 s on 16 vCPUs (AMD EPYC).", "pydefect, finite-size charge corrections, 17 runs: 2 to 3 s each on 4 vCPUs, summing to 35 s.", "Its runs, timed or not, include those on the perfect crystal, and the semilocal search for the defect's structures."]}}